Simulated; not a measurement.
{"formula": "Al2MoO6", "space_group": "P4_2/mnm", "property": "point defect", "of": {"defect": "Si on Al's site"}, "method": {"name": "r²SCAN supercell at one k-point, searched from several starting structures in PBEsol, relaxed in VASP, given its energies by single points in our DFT code, corrected for its size, and set against HSE06's band edges", "program": "VASP 6.6.1 for the supercells' structures, with our DFT code for their energies, our DFT code for the band edges and the permittivity, and pydefect 0.10.1 for the correction", "known_error": "Twenty donors' levels were 0.15 eV from measured ones on average, but the seven deeper than 0.1 eV were 0.4 off and the worst 1.4; formation energies were 0.5 eV off for Schottky and Frenkel pairs, nearly all in halides, and a like calculation of neutral oxygen vacancies was 0.8 eV off. All those tests but the oxygen vacancies' had VASP's energies for the supercells, and not our DFT code's. The cells weren't relaxed again in our DFT code, which would usually change the energies only slightly. A capture's relaxation and emission peak are more sensitive to that."}, "notes": ["Charges from +1 to −1 were calculated, in a supercell of 90 atoms whose images lie 9.7 Å apart. There, at one mean-value k-point, away from Γ, VASP relaxed ten defect structures with PBEsol, and then, with r²SCAN, the best at each charge that the defect held. A relaxation stops, often at its first step in the second functional, once it is predicted to gain under 4 meV more in the first or 8 meV in the second, and that gain is counted. One that runs out of steps may have up to 50 meV left. The size correction (after Kumagai and Oba) uses a static permittivity of 25.", "Only the nearest neighbours are listed, so longer bonds may be left out.", "The remaining notes are on the crystal's structure and ground state.", "The gap in r²SCAN is typically 20 to 30% too narrow, by our tests."], "caution": "Some of these results are doubtful; see the notes after them.", "values": {"host_band_gap_eV": 2.21, "stable_charges": [1, 0], "further_charges_may_be_stable": true, "transition_levels": [{"charges": "+1/0", "above_valence_band_eV": 1.53, "below_conduction_band_eV": 0.68, "kind": "electron localised at the defect"}], "formation_energy_with_fermi_level_at_valence_band_top_eV": {"+1": -1.49, "0": 0.04}, "formation_energy_with_fermi_level_in_mid_gap_eV": -0.39, "growth_for_these_energies": {"favours_the_defect": "most", "chemical_potentials_from_elements_at_0_K_eV": {"Si": -5.0, "Al": -5.18}, "in_equilibrium_with": ["the phases into which the crystal would decompose, in its place", "solid Al₂O₃ from the Materials Project", "solid Al₂Mo₃O₁₂ from the Materials Project", "solid Mo₄O₁₁ from OQMD", "solid Al₂SiO₅ from the Materials Project"]}, "unpaired_electrons": {"+1": 0, "0": 1}, "capture_of_a_carrier": {"charge_before": 0, "captures": "hole", "zero_phonon_line_eV": 1.53, "relaxation_energy_eV": 0.76, "mean_phonon_energy_meV": 81, "huang_rhys_factor": 9.3, "classical_barrier_to_nonradiative_capture_eV": 0.2, "emission_peak_if_radiative_eV": 0.77, "emission_width_at_300_K_eV": 0.61}}, "structure": {"cell": {"a": 4.487, "c": 8.572}, "sites": [["Al", "4e", 0, 0, 0.336], ["Mo", "2a", 0, 0, 0], ["O", "4f", 0.305, 0.305, 0], ["O", "8j", 0.3019, 0.3019, 0.3338]], "relaxed_in": "r²SCAN", "starting_structure": "a calculated one from the Alexandria database"}, "ground_state": {"method": "r²SCAN", "program": "our DFT code", "energy_above_hull_meV_per_atom": 60, "magnetic_order": "none"}, "notes_on_the_results": {"notes": ["Aligned by the mean electrostatic potential, HSE06's valence-band top lies 0.77 eV below r²SCAN's, and its conduction-band bottom 0.22 eV above r²SCAN's, whose gap is 1.22 eV with the supercell's settings. Unless it is said below, a deep level stays put while those edges move, so its depth changes by that edge's shift.", "The formation energies and levels are from single points in our DFT code with r²SCAN, at the same k-point, on the structures that VASP relaxed: the perfect cell's and the defect's at charges of +1 and 0, and also as the trapped electron distorts it. The elements' energies are our DFT code's too, as the chemical potentials are. The structures, the spins, the orbitals that decide which states count and the relaxation that follows a capture are VASP's. So are r²SCAN's own gap and band edges above, and the energy by which the perfect crystal traps a carrier, which therefore compares only roughly with the energies here.", "At the level (+1/0) the electron is localised on a single Mo (one with 6 O neighbours). Its energy is taken from the orbital that it fills, in the distorted cell with that orbital empty, since r²SCAN would spread it out, and moves with the conduction-band bottom from r²SCAN to HSE06. It isn't known whether the defect can turn negative, since no starting structure put a second electron into the first one's distortion.", "At a charge of +1, it has 6 O at 1.77 to 1.85 Å, where Al had 6 O at 1.87 to 1.92 Å. At a charge of 0 the defect has the localised electron. 78% of its orbital is on one Mo. The Mo's 6 bonds to O, of 1.85 to 1.99 Å, lengthen by between 0.00 and 0.08 Å.", "These energies put the crystal 60 meV per atom above its competing phases of other formulas, so it is taken as level with them, which narrows the chemical potentials' range or fixes them.", "At a charge of 0 the defect can capture a hole from the valence-band top, which frees 1.53 eV. The atoms then move, by 1.3 amu^½ Å in mass-weighted distance, and give 0.76 eV to phonons, so the emission peaks at 0.77 eV. Of that relaxation, 0.28 eV is the correction for the cell's size, mostly for the ions' polarisation beyond it. The motion and its forces are only those within the cell. By the forces that set off that motion, the phonons' mean energy is 81 meV, and so the Huang–Rhys factor is 9.3. That makes the band 0.58 eV wide at half its height in the cold, and 0.61 eV at 300 K. The two states' parabolas cross 0.20 eV up, which is the classical barrier to capture without light. Any error in HSE06's gap passes into these energies. Stiff modes rule the phonons' mean energy, so the Huang–Rhys factor is a lower bound. The hole is taken from its band's edge, though by this method it first traps itself in this crystal, by 0.21 eV, which would lower the zero-phonon line by as much. In our tests in GaN, this method's emission peaks were 0.15 to 0.9 eV too low.", "At a charge of −1 the extra electrons spread widely from each of the search's usual starting structures that settled in PBEsol, whose conduction band lies too low. So four distorted starting structures were relaxed again at a k-point where that band lies 0.28 eV higher. None gave a settled structure with those electrons localised in the gap. A DX centre isn't ruled out.", "By this method an electron also traps itself in the perfect crystal, by 0.27 eV, so no more than the rest of its depth binds it to the defect.", "O₂ is taken as no richer than at 1000 K and 1 bar, and all else is at 0 K. With the Fermi level less than 1.49 eV above the valence-band top its energy is below zero, so it would form until it had pushed the Fermi level back. No growth is in equilibrium with so unstable a crystal. Its own atoms' chemical potentials are on average 0.06 eV higher than those that are used, and one element's may be many times that, which would shift the formation energies, but not the levels."]}, "run_times": {"this_property": ["Our DFT code, r²SCAN single point, 5 runs: from 9 s (18 atoms, 75 k-points) to 2.3 min (90 atoms, 1 k-point, spin-polarised) on 4 vCPUs, summing to 5.0 min.", "Our DFT code, HSE06 single point (18 atoms, 108 k-points): 31 s on 16 vCPUs (AMD EPYC).", "Our DFT code, r²SCAN single point with band energies (18 atoms, 128 k-points, bands at 4 k-points): 13 s on 4 vCPUs (Intel Xeon Platinum 8375C).", "Our DFT code, r²SCAN DFPT Γ-point phonons, permittivity and Born charges with their ground state (18 atoms, 128 k-points, further k-points of its own for the field's response): 5 s on one H100 GPU.", "pydefect, finite-size charge corrections, 17 runs: 2 to 4 s each on 4 vCPUs, summing to 45 s.", "Our DFT code, r²SCAN single point with band energies (18 atoms, 128 k-points, bands at 15 k-points): 16 s on 4 vCPUs (Intel Xeon).", "Its runs, timed or not, include those on the perfect crystal, and any on an element, but not those behind its hull of competing phases."]}}